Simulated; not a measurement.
{"formula": "AgCd2GaTe4", "space_group": "I-42m", "property": "spin–orbit splittings at the band edges", "method": {"name": "r²SCAN with spin–orbit coupling", "program": "dft", "known_error": "In our tests on 11 semiconductors with no atom heavier than tellurium, r²SCAN's split-off energies were typically 5% under the measured ones (in Carrier and Wei, arXiv:cond-mat/0403409), while its gaps are usually too narrow, and its spin splittings have had only one test against measurement (Sakano et al., arXiv:1205.3005)."}, "notes": ["The bands, and so the gap, were made self-consistent with spin–orbit coupling, with no atom moved.", "Coordinates of k are in the reciprocal axes of the conventional cell.", "The remaining notes are on the crystal's structure and ground state.", "r²SCAN+rVV10 puts Cu's and Ag's filled d levels too high, so such a compound's gap is typically 0.6 to 1.1 eV too narrow, and can close.", "With spin–orbit coupling a gap in r²SCAN+rVV10 is usually too narrow, so it needn't be nearer the real one than the gap without."], "values": {"r²SCAN_gap_without_the_coupling_eV": 0.99, "r²SCAN_gap_with_the_coupling_eV": 0.79, "valence_top_at": "near k = (0.01, 0, 0)", "conduction_bottom_at": "Γ", "valence_split_off_energy_eV": 0.73, "valence_spin_splitting_meV": 6, "valence_spin_splitting_coefficient_α_eV_Å": 0.3, "conduction_spin_splitting_meV": 0, "conduction_spin_splitting_coefficient_α_eV_Å": 0.06}, "structure": {"cell": {"a": 6.426, "c": 12.538}, "sites": [["Ag", "2a", 0, 0, 0], ["Cd", "4d", 0, 0.5, 0.25], ["Ga", "2b", 0, 0, 0.5], ["Te", "8i", 0.2396, 0.2396, 0.3823]], "relaxed_in": "r²SCAN+rVV10", "starting_structure": "a guess, made by putting other elements into another crystal's structure, and relaxing or resizing it with learned potentials"}, "ground_state": {"method": "r²SCAN+rVV10", "program": "dft", "energy_above_hull_meV_per_atom": 6, "magnetic_order": "none"}, "notes_on_the_results": {"notes": ["Without the coupling, the valence edge at Γ has three levels within 104 meV. With it, the second pair of levels there lies 64 meV lower than the first, and the third 769 meV lower. That fits one threefold level which the crystal field has split, with a split-off energy of 732 meV, though the levels' orbitals weren't examined.", "Without the coupling, the conduction edge isn't a threefold level that lies clear of the other bands, so it gets no split-off energy.", "Spins at the valence edge: the band's two branches lie 6.3 meV apart. The edge lies 0.010 Å⁻¹ from Γ, where time reversal makes them meet, and 1.6 meV higher than the band there. Near Γ they part by 2αk, with a linear coefficient α of 0.30 eV Å across [0 0 1] and next to nothing along it. The spins turn the opposite way to k as k goes round the point, in Dresselhaus's pattern. Their component along any one axis makes up at most 50% of their squared length, with each direction of k weighted by its splitting squared.", "Spins at the conduction edge: the band's two branches lie within 1 meV of each other. Near Γ they part by 2αk, with a linear coefficient α of 0.06 eV Å across [0 0 1] and next to nothing along it. The spins turn the opposite way to k as k goes round the point, in Dresselhaus's pattern. Their component along any one axis makes up at most 50% of their squared length, with each direction of k weighted by its splitting squared."]}, "run_times": {"this_property": ["r²SCAN single point, 2 runs (8 atoms): 4 s (32 k-points) and 8 s (147 k-points) on 4 vCPUs (AMD EPYC).", "r²SCAN single point with band energies, 2 runs (8 atoms, 5×5×5 k-mesh): 30 s (bands at 3 k-points) and 35 s (bands at 61 k-points) on 4 vCPUs (Intel Xeon).", "r²SCAN+SOC single point with band energies (8 atoms, 75 k-points, with a search for the band edges): 3.0 min on 16 vCPUs (Intel Xeon).", "Together these used 54 vCPU-minutes."]}}